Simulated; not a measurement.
{"formula": "YFeF6", "space_group": "C2/m", "property": "effective masses", "method": {"name": "r²SCAN+U+rVV10 without spin–orbit coupling or phonons, as the bare bands' conductivity masses, averaged over each edge's carriers at 300 K", "program": "The DFT code and BoltzTraP2 26.3.1"}, "notes": ["By the lengths of its bonds it only just counts as layered, so the mass within its layers needn't be that of separate sheets.", "A carrier's mass is the harmonic mean over directions.", "The distance to the next band is the least at one k-point, among the states within 0.1 eV of the edge.", "The moments are held in their order, which a real crystal may have lost at 300 K. Another order, even of nearly the same energy, can halve or double a heavy mass.", "Values are capped at 50 mₑ. A heavier mass is only rough, and the interpolation's noise can make it far too light.", "These masses can depend strongly on the U, and with the same U two codes differed by a quarter in one of our tests. Real carriers in such a crystal may hop as small polarons, which are left out.", "The remaining notes are on the crystal's structure and ground state.", "In our tests on five chlorides and bromides, the gap in r²SCAN with a U was up to 1.5 eV too narrow. We have tested no fluoride, whose gap may be several eV too narrow.", "r²SCAN+U+rVV10 can choose the wrong magnetic order, or give one to a crystal that really has none."], "caution": "Some of these results are doubtful; see the notes after them.", "values": {"electron_mass_mₑ": "over 50", "electron_masses_by_direction_mₑ": {"along a": 42, "along b": "over 50", "normal to the ab plane": "over 50"}, "electron_mass_within_layers_mₑ": "over 50", "electron_density_of_states_mass_mₑ": 37, "effective_density_of_conduction_states_at_300_K_per_cm3": 5.6e+21, "distance_to_the_next_conduction_band_of_its_spin_eV": 0.0, "hole_mass_mₑ": 9.0, "hole_masses_by_direction_mₑ": {"along b": 3.2, "at 5° from the normal to the bc plane": "over 50", "at 5° from c": "over 50"}, "hole_mass_within_layers_mₑ": "over 50", "hole_density_of_states_mass_mₑ": 11, "effective_density_of_valence_states_at_300_K_per_cm3": 8.7e+20, "distance_to_the_next_valence_band_of_its_spin_eV": 0.15}, "structure": {"cell": {"a": 5.307, "b": 7.851, "c": 5.104, "beta": 101.34}, "sites": [["Y", "2a", 0, 0, 0], ["Fe", "2d", 0, 0.5, 0.5], ["F", "4i", 0.2269, 0, 0.6941], ["F", "8j", 0.195, 0.3395, 0.7552]], "relaxed_in": "r²SCAN+U+rVV10 (U = 2.5 eV on Fe)", "starting_structure": "a calculated one from the Alexandria database"}, "ground_state": {"method": "r²SCAN+U+rVV10", "program": "dft", "energy_above_hull_meV_per_atom": 133, "magnetic_order": "antiferromagnetic"}, "notes_on_the_results": {"notes": ["Electrons: 41.7 mₑ along a, 68 along b and 40000 normal to the ab plane, with a harmonic mean of 78. Within the layers the mass runs from 41.7 mₑ along a to 40000 normal to the ab plane, with a harmonic mean of 83, or 45.5 with the heavier counted as 50. Their density-of-states mass, with all bands and valleys, is 36.9 mₑ. At the edge's own wavevector, the next band of its spin lies 0.05 eV higher. Among the states within 0.1 eV of the edge, that vertical distance falls to zero.", "Holes: 3.22 mₑ along b, 55 at 5° from the normal to the bc plane and 210 at 5° from c, with a harmonic mean of 8.99. Within the layers the mass runs from 55 mₑ at 5° from the normal to the bc plane to 210 at 5° from c, with a harmonic mean of 87. Their density-of-states mass, with all bands and valleys, is 10.6 mₑ. At the edge's own wavevector, the next band of its spin lies 0.27 eV lower. Among the states within 0.1 eV of the edge, that vertical distance falls to about 0.15 eV.", "The magnetic cell is twice as large as the crystal's primitive cell. That folds the bands, so the next band can be the same one, brought from another wavevector.", "The remaining notes are on the crystal's structure and ground state.", "Another structure of this formula, one from Alexandria in space group Fm-3m, lies 39 meV per atom below the crystal."], "on_the_method": {"known_error": "We have no test on magnets or on bands as narrow as its electrons' and holes', whose masses depend strongly on the functional and the U, and whose real carriers often hop as small polarons."}}, "run_times": {"this_property": ["r²SCAN+U+rVV10 single point with band energies, 5 runs (16 atoms, 196 k-points, spin-polarised): from 16 s (bands at 1 k-point) to 82 s (bands at 320 k-points) on 16 vCPUs (Intel Xeon), summing to 3.0 min.", "BoltzTraP2, band interpolation and Boltzmann transport (16 atoms, 10 bands, 332 irreducible k-points): 6 s on 4 vCPUs (AMD EPYC).", "Together these used 49 vCPU-minutes."]}}